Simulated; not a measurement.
{"formula": "Cs2LiScCl6", "space_group": "Fm-3m", "property": "band gap", "method": {"name": "HSE06, without phonons or spin–orbit coupling, but for the values that name the coupling", "program": "dft"}, "structure": {"cell": {"a": 10.176}, "sites": [["Cs", "8c", 0.25, 0.25, 0.25], ["Li", "4a", 0, 0, 0], ["Sc", "4b", 0.5, 0.5, 0.5], ["Cl", "24e", 0.2551, 0, 0]], "relaxed_in": "r²SCAN+rVV10", "starting_structure": "a calculated one from the Open Quantum Materials Database"}, "values": {"band_gap_eV": 5.38, "gap_type": "direct", "valence_top_at": "Γ", "conduction_bottom_at": "Γ", "least_direct_gap_eV": 5.38, "band_gap_with_spin_orbit_eV": 5.35}, "ground_state": {"method": "r²SCAN+rVV10", "program": "dft", "energy_above_hull_meV_per_atom": 0, "band_gap_eV": 4.24, "magnetic_order": "none"}, "notes_on_the_results": {"notes": ["The gap with spin–orbit coupling is HSE06's, less the 0.03 eV that the coupling takes from the gap in r²SCAN on this structure."], "on_the_method": {"known_error": "In our tests on ten ionic halides to which it gave 4 to 6 eV, HSE06 was 1.1 to 2.6 eV narrower than the measured band gap."}}, "run_times": {"this_property": ["HSE06 single point with band energies (10 atoms, 3×3×3 k-mesh, bands at 3 k-points): 16 s on 16 vCPUs (Intel Xeon).", "r²SCAN single point, 2 runs (10 atoms): 8 s (4×4×4 k-mesh) and 10 s (6×6×6 k-mesh) on 4 vCPUs (Intel Xeon).", "r²SCAN single point with band energies, 2 runs (10 atoms, 4×4×4 k-mesh): 6 s (bands at 2 k-points) and 11 s (bands at 20 k-points) on 4 vCPUs (Intel Xeon).", "r²SCAN+SOC single point with band energies (10 atoms, 4×4×4 k-mesh, with a search for the band edges over many further k-points): 10 s on 16 vCPUs (Intel Xeon).", "Together these used 9.3 vCPU-minutes.", "Of these, the runs added for a study of the band edges with spin–orbit coupling (methods run: r²SCAN, r²SCAN+SOC) used 5.0 vCPU-minutes.", "A calculation may also rest on runs that weren't added for it."]}}